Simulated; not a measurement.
{"formula": "CsAlBr4", "space_group": "Pnma", "property": "band gap", "method": {"name": "HSE06, without phonons or spin–orbit coupling, but for the values that name the coupling", "program": "dft", "known_error": "In our tests on ten ionic halides to which it gave 4 to 6 eV, HSE06 was 1.1 to 2.6 eV narrower than the measured band gap."}, "caution": "The crystal's structure or ground state is in some doubt; see the notes after the results.", "values": {"band_gap_eV": 5.63, "gap_type": "direct", "valence_top_at": "Γ", "conduction_bottom_at": "Γ", "least_direct_gap_eV": 5.63, "band_gap_with_spin_orbit_eV": 5.56}, "structure": {"cell": {"a": 12.082, "b": 7.404, "c": 9.791}, "sites": [["Cs", "4c", 0.1811, 0.25, 0.1731], ["Al", "4c", 0.0727, 0.25, 0.6926], ["Br", "4c", 0.2277, 0.25, 0.5555], ["Br", "4c", 0.4101, 0.25, 0.9291], ["Br", "8d", 0.0818, 0.0002, 0.8335]], "relaxed_in": "r²SCAN+rVV10", "starting_structure": "a measured one from the Crystallography Open Database"}, "ground_state": {"method": "r²SCAN+rVV10", "program": "dft", "energy_above_hull_meV_per_atom": 5, "band_gap_eV": 5.04, "magnetic_order": "none"}, "notes_on_the_results": {"notes": ["The gap with spin–orbit coupling is HSE06's, less the 0.07 eV that the coupling takes from the gap in r²SCAN on this structure.", "The remaining notes are on the crystal's structure and ground state.", "The crystal lies 5 meV per atom above another structure of this formula, one built by analogy with a form of CsTlBr₄, in space group P2_12_12_1."]}, "run_times": {"this_property": ["HSE06 single point with band energies (24 atoms, 8 k-points, bands at 4 k-points): 29 s on 32 vCPUs (AMD EPYC).", "r²SCAN single point (24 atoms, 12 k-points): 19 s on 4 vCPUs (AMD EPYC).", "r²SCAN single point (24 atoms, 54 k-points): 12 s on 16 vCPUs (AMD EPYC).", "r²SCAN single point with band energies (24 atoms, 12 k-points, bands at 47 k-points): 18 s on 16 vCPUs (AMD EPYC).", "r²SCAN single point with band energies (24 atoms, 12 k-points, bands at 4 k-points): 31 s on 4 vCPUs (Intel Xeon).", "r²SCAN+SOC single point with band energies (24 atoms, 12 k-points, with a search for the band edges over many further k-points): 34 s on 16 vCPUs (AMD EPYC).", "Together these used 36 vCPU-minutes.", "Of these, the runs added for a study of the band edges with spin–orbit coupling (methods run: r²SCAN, r²SCAN+SOC) used 20 vCPU-minutes.", "A calculation may also rest on runs that weren't added for it."]}}